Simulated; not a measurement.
{"formula": "Zn3InAlO6", "space_group": "R3m", "property": "Bader charges", "method": {"name": "r²SCAN, with Bader's analysis of the density", "program": "our DFT code", "known_error": "In our tests on over 100 crystals, our DFT code's and VASP's mean charges of an element differed by 0.01 e in the median, and by about 0.3 e at most, in perchlorates, where our DFT code's match a calculation with all the electrons."}, "notes": ["Sites are numbered by element in the order of the structure's list, and are given only where an element's atoms differ by 0.05 e or more.", "A Bader charge is not an oxidation state: in a salt it's usually smaller, and in an alloy it also counts how the atoms share the space.", "Our own script averages the atoms' charges, and gives any maximum of the density on a bond between two like atoms of a non-metal or metalloid to those atoms.", "The remaining notes are on the crystal's structure and ground state.", "The gap of an oxide of Zn, Cd, In or tetravalent Sn in r²SCAN is often half the real one."], "structure": {"cell": {"a": 3.249, "c": 41.285}, "sites": [["Zn", "3a", 0, 0, 0], ["Zn", "3a", 0, 0, 0.1222], ["Zn", "3a", 0, 0, 0.5184], ["In", "3a", 0, 0, 0.2592], ["Al", "3a", 0, 0, 0.3944], ["O", "3a", 0, 0, 0.0612], ["O", "3a", 0, 0, 0.1699], ["O", "3a", 0, 0, 0.349], ["O", "3a", 0, 0, 0.44], ["O", "3a", 0, 0, 0.5659], ["O", "3a", 0, 0, 0.9527]], "relaxed_in": "r²SCAN", "starting_structure": "a calculated one, made by putting other elements into a structure from the Materials Project or the Crystallography Open Database and relaxing it with the learned potential PET-OMat"}, "values": {"mean_charges_e": {"Zn": 1.3, "In": 1.95, "Al": 2.57, "O": -1.41}, "charges_of_unlike_sites_e": {"O1": -1.7, "O2": -1.28, "O3": -1.42, "O4": -1.42, "O5": -1.3, "O6": -1.3}, "mean_basin_volumes_Å3": {"Zn": 10.3, "In": 11.5, "Al": 3.5, "O": 13.3}}, "ground_state": {"method": "r²SCAN", "program": "our DFT code", "energy_above_hull_meV_per_atom": 33, "magnetic_order": "none"}, "run_times": {"this_property": ["Our DFT code, r²SCAN single point with Bader charges (11 atoms, 361 k-points): 20 s on 4 vCPUs (AMD EPYC)."]}}